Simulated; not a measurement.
{"formula": "PbO2", "space_group": "Pbcn", "property": "point defect", "of": {"defect": "O vacancy"}, "method": {"name": "HSE06 supercell at one k-point, with the atoms held where r²SCAN left them after a search in PBEsol, and corrected for its size", "program": "VASP 6.6.1, with our DFT code for the band gap and the permittivities, and pydefect 0.10.1 for the correction", "known_error": "Seven anion vacancies' levels were 0.5 eV from measured ones on average; those tests had no host whose gap r²SCAN closes."}, "notes": ["Charges from +2 to 0 were calculated, in a supercell of 48 atoms whose images lie 9.5 Å apart. There, at one mean-value k-point, away from Γ, VASP relaxed six defect structures with PBEsol, and then, with r²SCAN, the best at each charge that the defect held. A relaxation stops, often at its first step in the second functional, once it is predicted to gain under 4 meV more in the first or 8 meV in the second, and that gain is counted. One that runs out of steps may have up to 50 meV left. The size correction (after Kumagai and Oba) uses a static permittivity of 18 to 23 by axis, from our DFT code's perturbation theory with r²SCAN. That functional gives this crystal next to no gap, so the permittivity is a rough one, from a coarse k-mesh that avoids the points of high symmetry, and with the response to a field in HSE06.", "The values leave out spin–orbit coupling."], "caution": "Some of these results are doubtful; see the notes after them.", "structure": {"cell": {"a": 5.044, "b": 5.949, "c": 5.479}, "sites": [["Pb", "4c", 0, 0.179, 0.25], ["O", "8d", 0.2325, 0.0958, 0.5722]], "relaxed_in": "r²SCAN", "starting_structure": "a measured one from the Crystallography Open Database"}, "values": {"host_band_gap_eV": 0.2, "stable_charges": null, "transition_levels": [{"charges": "+1/0", "above_valence_band_eV": null, "below_conduction_band_eV": null}]}, "ground_state": {"method": "r²SCAN", "program": "our DFT code", "energy_above_hull_meV_per_atom": 0, "magnetic_order": "none"}, "notes_on_the_results": {"notes": ["VASP then ran HSE06 on two of the defect's structures and on the perfect cell, with the atoms held. Those are the states that were stable in r²SCAN or might become so, and the hybrid hasn't tested any other charge. The valence-band top is the perfect cell's highest level, moved by r²SCAN's step from its k-point to the true top, and the gap of 0.2 eV is HSE06's by our DFT code.", "As the Fermi level rises through the gap, the defect's charge seems to go from +1 to 0. (+1/0) isn't settled: at a charge of +1, no state was found that holds its electron, but with a calculated band mass of 3.9 free-electron masses that would be bound too tightly for a hydrogen-like model. It isn't known whether the defect can turn negative.", "Counting from the valence-band top, the study from r²SCAN's energies, in the same gap, has (+1/0) not settled. Not all of that study's levels are settled.", "At a charge of +2, its 3 nearest Pb (at first 2.14 to 2.24 Å away) move about 0.25 Å outwards.", "In HSE06 some of the charge is in a band at a charge of +1, so that state is left out.", "These further numbers aren't settled. A state at a charge of +1 isn't counted, since some of the charge is in a band. If it is counted, then by HSE06's own states, at +2 and +1, (+2/+1) lies 1.38 eV inside the conduction band. The energy of so spread an electron depends on the cell. At its one k-point, the perfect crystal's lowest empty level lies 1.94 eV above the conduction-band bottom, and the electron gains up to 0.20 eV by exchange with itself.", "With so narrow a gap in r²SCAN the bands are far from parabolic, so the band mass is rough, and so is a shallow level's depth.", "In r²SCAN the crystal's bands meet or nearly do, so its step to the valence-band top is rough.", "Another form of this crystal is 2 meV per atom lower, so this one may be unstable to a distortion that this supercell can't hold.", "The remaining notes are on the crystal's structure and ground state.", "The ground state's bands, in r²SCAN, touch or overlap only slightly, and that functional can close a real gap."]}, "run_times": {"this_property": ["Our DFT code, r²SCAN single point (12 atoms, 54 k-points): 4 s on 4 vCPUs (AMD EPYC 9R45).", "Our DFT code, HSE06 single point with band energies, 3 runs (12 atoms, 108 k-points, bands at 4 k-points): 75 to 94 s each on 16 vCPUs (AMD EPYC), summing to 4.3 min.", "Our DFT code, r²SCAN single point with band energies (12 atoms, 108 k-points, bands at 4 k-points): 5 s on 4 vCPUs (AMD EPYC 9R45).", "Our DFT code, r²SCAN DFPT permittivity and Born charges with their ground state, stopped by an error (12 atoms, 54 k-points): 2.1 min on 16 vCPUs (AMD EPYC).", "Our DFT code, HSE06 DFPT permittivity and Born charges with their ground state (12 atoms, 54 k-points): 6.7 min on 16 vCPUs (Intel Xeon 6975P-C).", "Our DFT code, r²SCAN DFPT Γ-point phonons with their ground state (12 atoms, 54 k-points): 12 min on 16 vCPUs (Intel Xeon).", "pydefect, finite-size charge corrections, 6 runs: 2 s each on 4 vCPUs, summing to 12 s.", "Its runs, timed or not, include those on the perfect crystal, and the semilocal search for the defect's structures."]}}